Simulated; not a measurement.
{"formula": "AgIn2PSe2", "space_group": "I-4m2", "property": "point defect", "of": {"defect": "Se on P's site"}, "method": {"name": "r²SCAN+rVV10 supercell at one k-point, searched from several starting structures in PBEsol, corrected for its size, and set against HSE06's band edges", "program": "VASP 6.6.1, with our DFT code for the band edges and the permittivity, and pydefect 0.10.1 for the correction", "known_error": "This sort of defect wasn't checked systematically, but donors' levels deeper than 0.1 eV were 0.4 eV from measured ones on average, and anion vacancies' 0.6 eV; formation energies were 0.5 eV off for Schottky and Frenkel pairs, nearly all in halides, and a like calculation of neutral oxygen vacancies was 0.8 eV off."}, "notes": ["Only the nearest neighbours are listed, so longer bonds may be left out.", "The remaining notes are on the crystal's structure and ground state.", "r²SCAN+rVV10 puts Cu's and Ag's filled d levels too high, so such a compound's gap is typically 0.6 to 1.1 eV too narrow, and can close."], "caution": "Some of these results are doubtful; see the notes after them.", "values": {"host_band_gap_eV": 0.86, "stable_charges": [1, 0], "transition_levels": [{"charges": "+1/0", "above_valence_band_eV": 0.85, "below_conduction_band_eV": 0.01, "kind": "shallow donor"}], "formation_energy_with_fermi_level_at_valence_band_top_eV": {"+1": -0.44, "0": 0.41}, "formation_energy_with_fermi_level_in_mid_gap_eV": -0.01, "growth_for_these_energies": {"favours_the_defect": "most", "chemical_potentials_from_elements_at_0_K_eV": {"Se": -0.7, "P": -0.06}, "in_equilibrium_with": ["the phases into which the crystal would decompose, in its place", "elemental Ag", "solid AgP₂ from the Materials Project", "solid InP from the Materials Project", "solid AgIn₅Se₈ (structure by analogy)"]}}, "structure": {"cell": {"a": 4.18, "c": 18.456}, "sites": [["Ag", "2a", 0, 0, 0], ["In", "4e", 0, 0, 0.3289], ["P", "2c", 0, 0.5, 0.25], ["Se", "4f", 0, 0.5, 0.5865]], "relaxed_in": "r²SCAN+rVV10", "starting_structure": "a calculated one, made by putting other elements into a structure from the Materials Project or the Crystallography Open Database and relaxing it with the learned potential PET-OMat"}, "ground_state": {"method": "r²SCAN+rVV10", "program": "our DFT code", "energy_above_hull_meV_per_atom": 16, "magnetic_order": "none"}, "notes_on_the_results": {"notes": ["Charges from +1 to −1 were calculated, in a supercell of 54 atoms whose images lie 12.5 Å apart. There, at one mean-value k-point, away from Γ, VASP relaxed ten defect structures with PBEsol, and then, with r²SCAN+rVV10, the best at each charge that the defect held. A relaxation stops, often at its first step in the second functional, once it is predicted to gain under 4 meV more in the first or 8 meV in the second, and that gain is counted. One that runs out of steps may have up to 50 meV left. The size correction (after Kumagai and Oba) uses a static permittivity of 10.1 to 11.3 by axis, from our DFT code's perturbation theory with r²SCAN. That functional gives this crystal a direct gap of only 0.37 eV, so the permittivity is a rough one, from a coarse k-mesh that avoids the points of high symmetry.", "Aligned by the mean electrostatic potential, HSE06's valence-band top lies 0.34 eV below r²SCAN+rVV10's, and its conduction-band bottom 0.20 eV above r²SCAN+rVV10's, whose gap is 0.31 eV with the supercell's settings. Unless it is said below, a deep level stays put while those edges move, so its depth changes by that edge's shift.", "The level (+1/0) is shallow: no deeper state of its electron was found by a search that began in PBEsol, and a hydrogen-like model with a calculated band mass of 0.088 free-electron masses binds it by roughly 0.01 eV.", "At a charge of +1, it has 4 In at 2.71 Å, where P had 4 In at 2.55 Å.", "These energies put the crystal 16 meV per atom above its competing phases of other formulas, which is within the functional's error, so it is taken as level with them, which narrows the chemical potentials' range or fixes them.", "At a charge of −1 the extra electrons spread widely from each of the search's usual starting structures that settled in PBEsol, whose conduction band lies too low. So three distorted starting structures were relaxed again at a k-point where that band lies 0.72 eV higher. The lowest structure that kept those electrons localised was relaxed in r²SCAN+rVV10 at the usual k-point, and kept them there too.", "With the Fermi level at the valence-band top, the formation energy is 2.86 eV at a charge of −1. By these runs that charge is never stable, and in a larger cell the defect may not keep it.", "With the Fermi level less than 0.44 eV above the valence-band top its energy is below zero, so it would form until it had pushed the Fermi level back."]}, "run_times": {"this_property": ["Our DFT code, r²SCAN single point, 2 runs (6 atoms): 8 s (64 k-points) and 12 s (243 k-points) on 4 vCPUs (AMD EPYC).", "Our DFT code, r²SCAN single point with band energies, 4 runs (6 atoms): from 8 s (147 k-points, bands at 4 k-points) to 20 s (144 k-points, bands at 92 k-points) on 4 vCPUs (AMD EPYC), summing to 49 s.", "Our DFT code, HSE06 single point, 2 runs (6 atoms, 147 k-points): 35 to 42 s each on 16 vCPUs (AMD EPYC).", "Our DFT code, r²SCAN DFPT permittivity and Born charges with their ground state (6 atoms, 64 k-points): 3.1 min on 4 vCPUs (AMD EPYC).", "Our DFT code, r²SCAN DFPT Γ-point phonons with their ground state (6 atoms, 64 k-points): 12 min on 4 vCPUs (AMD EPYC).", "pydefect, finite-size charge corrections, 11 runs: 2 to 4 s each on 4 vCPUs, summing to 28 s.", "Its runs, timed or not, include those on the perfect crystal, and any on an element, but not those behind its hull of competing phases."]}}